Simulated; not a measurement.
{"formula": "Ti(IO3)4", "space_group": "P-1", "property": "large polarons", "method": {"name": "r²SCAN, by Fröhlich's model and Feynman's solution of it, from the band masses, the Born charges and the vibrations at Γ", "program": "dft", "known_error": "In our tests on six simple semiconductors and halides, the electrons' coupling lay within 20% of the value that follows from measurements in five (listed by Devreese, arXiv:cond-mat/0004497) and was half of it in CuCl (whose measured phonon we took from memory), and holes, edges of d or f bands and compounds of Pb, Bi or Po weren't tested."}, "notes": ["Spin–orbit coupling is left out. Where an edge is made of the levels of I, other than s levels, it can change that carrier's mass severalfold, and the other values change with the mass.", "Masses are in electron masses, at the polar phonons' energy from each band edge, and α is the Fröhlich coupling. The model leaves out short-range forces, which can trap a carrier whatever its α.", "Here k is in the reciprocal vectors of the cell that is given.", "The remaining notes are on the crystal's structure and ground state.", "The gap in r²SCAN is typically 20 to 30% too narrow, by our tests."], "caution": "Some of these results are doubtful; see the notes after them.", "structure": {"cell": {"a": 5.38, "b": 6.813, "c": 7.521, "alpha": 89.91, "beta": 75.39, "gamma": 77.88}, "sites": [["Ti", "1a", 0, 0, 0], ["I", "2i", 0.0761, 0.3149, 0.3216], ["I", "2i", 0.4818, 0.2611, 0.7768], ["O", "2i", 0.0621, 0.738, 0.872], ["O", "2i", 0.1551, 0.4423, 0.6124], ["O", "2i", 0.262, 0.9036, 0.1304], ["O", "2i", 0.2751, 0.0743, 0.7991], ["O", "2i", 0.3389, 0.8005, 0.4557], ["O", "2i", 0.3483, 0.4045, 0.1828]], "relaxed_in": "r²SCAN", "starting_structure": "a calculated one from the Open Quantum Materials Database"}, "values": {"electron_frohlich_coupling": 2.82, "electron_polaron_binding_meV": 168, "electron_polaron_mass_m_e": 1.8, "hole_frohlich_coupling": 4.54, "hole_polaron_binding_meV": 277, "hole_polaron_mass_m_e": 8.4, "mean_longitudinal_polar_phonon_meV": 57}, "ground_state": {"method": "r²SCAN", "program": "dft", "energy_above_hull_meV_per_atom": 0, "magnetic_order": "none"}, "notes_on_the_results": {"notes": ["ε∞ is 4.54 and ε₀ is 28.9, and 1/ε∞ − 1/ε₀, as a mean over directions, is 0.182. The longitudinal polar modes that screen most lie between 20 and 106 meV. One mean stands for them only roughly.", "Electrons, at the zone-boundary point k = (0, 0.5, −0.5): the conductivity mass is 0.94, and α uses ⟨√m⟩² = 0.92. Summed over the polar modes, α is 2.82, and with a mean phonon of 57 meV the length √(ħ/2mω) is 8.5 Å. The polaron is bound by 168 meV, and its mass is 1.8. With the band's anisotropy, the coupling adds to the polaron's mass, to first order, as α = 3.14 would in a round band. By direction and band, the masses run from about 0.50 to 1.7 or more, so one mass stands for them only roughly.", "Holes, at a point near k = (0.25, 0.27, 0.56): the conductivity mass is 2.5, and α uses ⟨√m⟩² = 2.3. Summed over the polar modes, α is 4.54, and with a mean phonon of 57 meV the length √(ħ/2mω) is 5.3 Å. The polaron is bound by 277 meV, and its mass is 8.4. By direction and band, the masses run from about 1.2 to 3.9 or more, so one mass stands for them only roughly. So heavy a carrier, with so short a length, may really be a small polaron, which this model doesn't describe.", "Each band within 0.12 eV of an edge is calculated out to 0.4 Å⁻¹ from it, and interpolated smoothly between the calculated directions. The conductivity mass is from the carriers' mean squared speed in those bands, by Boltzmann's weights. Their kT is set to two fifths of the phonons' energy, so that a parabolic band's current would be carried at that energy.", "For the coupling and the range of masses, a band is taken as a parabola in each direction, which understates α and the polaron's mass where it flattens further out. Where it doesn't reach the phonons' energy, the parabola is fitted where it comes nearest to that, and is rough. In the coupling, a split-off band counts by its Boltzmann factor at 300 K, or is left out if it's over 0.04 eV away and flat in some direction. A polaron's mass is the conductivity mass times the factor that Feynman's whole solution gives for the ellipsoid that best fits its band."]}, "run_times": {"this_property": ["r²SCAN DFPT Γ-point phonons, permittivity and Born charges with their ground state (17 atoms, 60 k-points, further k-points of its own for the field's response): 65 s on 16 vCPUs (AMD EPYC).", "r²SCAN single point with band energies, 2 runs (17 atoms, 45 k-points): 12 s (bands at 189 k-points) and 21 s (bands at 393 k-points) on 16 vCPUs (AMD EPYC).", "r²SCAN single point with band energies, 3 runs (17 atoms, 45 k-points): from 10 s (bands at 15 k-points) to 18 s (bands at 1 k-point) on 4 vCPUs (AMD EPYC), summing to 42 s.", "Together these used 29 vCPU-minutes."]}}